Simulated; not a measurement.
{"material": "amorphous SiO₂/largely crystalline HfO₂ with an oxide layer of 75% Be and 25% Sr", "family": "dipole layers between amorphous silica and largely crystalline hafnia", "design": {"dopant": "Be", "codopant": "Sr", "share": 25}, "added_cations_1e14_per_cm2": {"Be": 5.44, "Sr": 1.81}, "method": "Learned potentials made this structure. NEP89 quenched the two films, and PET-MAD relaxed them, and then, with every mass set to 25 u, melted the middle of the stack at 5000 K, held it at 3200 K for 4.5 ps, cooled it to 1400 K in 9 ps and then to 100 K, and relaxed it. r²SCAN at 500 eV (PAW, Γ point, dipole correction) then relaxed it for up to 12 steps, towards 0.12 eV/Å. Atoms tagged 0 stayed where the potentials put them, and those tagged 2 moved as one body. The undoped stacks' and crystalline oxides' values were calculated beforehand in the DFT code, with the same PAW files. A threshold shift is the vacuum step of a blank, which is the same stack with a layer of HfO₂, less this stack's.", "check_against_measurements": "This method missed its check: for six elements, differences between mean shifts were 0.32 V off, where 0.25 was allowed and predicting no change gives 0.44. That supports a large change's direction, and not its size. The other quantities are unchecked. No measured shift was compared for Be. Measured with Sr alone, in other stacks: the most negative of five caps of unknown dose (Kirsch et al., Applied Physics Letters, 2008), whose shifts were 0.25 to 0.6 V in size (Sivasubramani et al., VLSI Symposium 2007).", "limits": "There is no silicon channel, gate metal or fixed charge, and the layer was put at the interface by hand. The potentials have no explicit long-range electrostatics. PET-MAD's energies favour large dipoles more than r²SCAN's do, so it probably exaggerates differences between layers. The slab's free faces can set its gap. The melt's height is fixed by an assumed volume for each oxide, which the added thickness mostly repeats.", "note": "This is one small glass. Its step scatters from glass to glass by 0.6 to 1.2 V, depending on the layer, so only the mean of many is a prediction. A state's shares are as the DFT code divides it among the atoms, and another division would give other shares.", "zero_of_the_shifts": "The blank only adds HfO₂ to HfO₂, which should shift nothing, yet its vacuum step lies 0.26 ± 0.05 V from that of the stack with no layer, for an unknown cause. So the zero of these shifts is unsure by about that much, and those from the blank were mostly more negative than the measured ones.", "threshold_shift_of_all_cells_V": {"mean": -0.321, "standard_error": 0.072, "cells": 128, "mean_from_the_stack_with_no_layer": -0.056}, "r2SCAN": {"vacuum_step_hafnia_less_silica_eV": -2.294, "slab_gap_eV": 4.105, "highest_filled_state_shares": {"Si": 0.03, "O": 0.94, "Hf": 0.0, "Be": 0.03, "Sr": 0.0}, "lowest_empty_state_shares": {"Si": 0.0, "O": 0.4, "Hf": 0.6, "Be": 0.0, "Sr": 0.0}, "threshold_shift_V": 0.814, "largest_force_left_eV_per_angstrom": 0.097, "dopants": {"Be": {"effective_coordination_number": 3.06, "oxygen_bond_angstrom": 1.557, "share_of_its_oxygens_on_Si": 0.62, "share_of_its_oxygens_on_Hf": 0.31}, "Sr": {"effective_coordination_number": 6.23, "oxygen_bond_angstrom": 2.55, "share_of_its_oxygens_on_Si": 0.43, "share_of_its_oxygens_on_Hf": 0.86}}, "Si_O_Si_bridges": 41, "oxygens_on_one_Si": 14, "O_O_bonds": 0}, "structure_from_the_learned_potentials": {"cell_angstrom": [10.5, 10.5, 28.0], "elements": "Si O Si O O O O O O Si O O Si O O O Si O O O Si O O O Si O O O O O Si O Si Si Si Si Si Si O O O O O Si Si O O O Si O O Si O Si Si O O Si O Si O O O O Si O O O O O Si O O Hf O O O O O O O O Hf Hf O Hf O O Hf O O O O O O O O O Hf Hf Hf Hf Hf Hf Hf O Hf O O O O O Hf Hf Hf Hf O O O Hf O O O Hf O O O Hf O O O O O Hf Hf O O O O Hf O Hf O O O O Be Sr O Be Be Be O O O Be Sr O Be O", "tags": "0010100110000100011111110000010100001110001101101101011001100100011011102112212211121121212121122212121112211112112122112222112222121221121212211111111111111111", "positions_angstrom": [[4.132, 8.754, 6.031], [2.688, 8.373, 5.33], [8.185, 0.101, 12.875], [7.721, 10.191, 6.393], [8.004, 9.615, 11.603], [3.812, 10.216, 6.639], [1.936, 1.716, 6.15], [4.738, 1.599, 10.197], [5.746, 8.441, 11.201], [5.612, 3.394, 6.743], [0.353, 2.418, 8.24], [10.269, 0.332, 6.746], [8.254, 7.881, 8.567], [9.396, 3.05, 10.4], [8.756, 3.938, 8.002], [3.432, 5.638, 8.45], [9.342, 2.672, 8.833], [2.279, 2.579, 10.631], [1.051, 8.556, 11.477], [6.879, 2.921, 10.654], [4.322, 7.751, 11.459], [4.521, 4.096, 10.787], [8.553, 1.603, 12.355], [1.419, 6.314, 10.106], [0.407, 1.832, 6.701], [3.043, 1.366, 8.419], [9.001, 9.326, 8.55], [4.945, 4.82, 6.32], [0.233, 7.231, 5.651], [9.815, 6.566, 11.676], [9.237, 6.753, 6.09], [3.553, 7.727, 10.019], [8.638, 3.799, 6.375], [2.546, 6.866, 9.075], [3.883, 5.871, 6.895], [1.753, 7.31, 6.177], [0.828, 6.941, 11.501], [8.226, 2.96, 11.52], [3.485, 8.75, 12.474], [9.83, 2.774, 5.874], [2.514, 5.866, 5.999], [5.71, 3.415, 8.348], [0.122, 1.403, 14.937], [0.363, 10.367, 14.362], [7.04, 8.724, 6.173], [8.068, 4.206, 12.583], [0.817, 9.508, 15.666], [8.46, 1.379, 8.355], [5.452, 3.033, 9.938], [1.58, 10.412, 13.276], [4.424, 7.41, 6.919], [7.311, 8.162, 11.416], [5.634, 8.903, 5.369], [7.024, 4.189, 13.895], [1.785, 4.96, 13.592], [9.16, 6.843, 7.712], [8.917, 5.226, 5.662], [3.119, 1.378, 10.02], [7.875, 7.46, 10.061], [3.354, 1.25, 6.851], [6.888, 8.104, 7.695], [0.376, 4.15, 13.809], [7.098, 3.296, 6.078], [4.581, 2.198, 6.339], [8.854, 0.055, 7.505], [2.619, 0.022, 10.747], [4.527, 6.379, 12.263], [1.863, 7.658, 7.796], [7.546, 7.235, 12.753], [5.501, 4.242, 13.428], [2.176, 9.597, 11.987], [8.114, 7.74, 5.427], [9.324, 1.584, 22.616], [7.057, 1.582, 17.216], [8.529, 3.284, 16.983], [6.515, 1.581, 22.666], [9.325, 5.086, 22.614], [8.265, 8.524, 18.995], [1.585, 3.332, 20.855], [4.08, 8.582, 22.617], [5.567, 5.044, 18.793], [3.142, 10.049, 16.943], [1.849, 8.522, 17.161], [0.119, 10.33, 22.243], [0.226, 1.518, 18.377], [4.44, 3.29, 18.53], [4.075, 1.588, 22.612], [3.22, 3.56, 17.012], [7.952, 1.583, 21.143], [5.893, 6.761, 17.071], [4.116, 6.831, 20.657], [0.366, 5.114, 18.686], [9.331, 8.584, 22.617], [5.52, 8.698, 18.604], [2.392, 5.27, 15.064], [4.072, 5.086, 22.618], [6.514, 5.082, 22.668], [4.11, 3.339, 20.657], [7.019, 5.062, 17.291], [5.369, 6.832, 22.243], [7.03, 8.587, 17.241], [2.704, 5.084, 21.141], [9.809, 3.34, 18.53], [9.737, 6.844, 18.582], [4.435, 6.817, 18.584], [6.835, 3.333, 20.854], [0.122, 6.833, 22.239], [9.472, 9.965, 13.679], [9.237, 6.902, 14.444], [8.202, 1.61, 18.983], [0.302, 8.724, 18.48], [9.361, 3.331, 20.66], [9.742, 3.144, 15.057], [1.912, 5.111, 17.113], [7.952, 5.083, 21.143], [4.262, 10.343, 18.555], [9.364, 10.331, 20.659], [1.266, 5.083, 22.664], [7.112, 5.486, 14.969], [9.588, 10.395, 18.613], [1.265, 1.582, 22.67], [6.521, 8.584, 22.669], [6.838, 10.332, 20.851], [5.365, 3.333, 22.241], [3.15, 6.922, 16.964], [8.519, 6.895, 16.952], [6.84, 6.834, 20.856], [5.372, 10.331, 22.241], [1.588, 10.333, 20.855], [4.115, 10.329, 20.66], [0.467, 3.665, 16.622], [9.365, 6.834, 20.657], [1.595, 6.386, 12.832], [2.708, 8.584, 21.143], [2.701, 1.583, 21.144], [3.093, 1.573, 19.002], [3.017, 5.19, 18.962], [1.591, 6.834, 20.849], [8.296, 5.121, 18.923], [0.115, 3.331, 22.243], [2.926, 4.23, 12.677], [7.957, 8.583, 21.144], [1.272, 8.581, 22.666], [2.964, 8.535, 19.02], [0.511, 6.816, 16.733], [8.403, 10.341, 17.045], [9.059, 6.76, 12.916], [4.625, 6.396, 14.752], [6.832, 8.302, 15.174], [6.493, 9.827, 14.987], [4.583, 4.798, 12.268], [3.033, 3.664, 11.252], [5.97, 3.344, 16.988], [6.922, 0.157, 13.845], [5.571, 1.443, 18.554], [9.708, 6.923, 15.843], [1.959, 1.601, 16.636], [6.029, 10.374, 16.441], [7.624, 7.121, 14.428], [7.721, 2.945, 14.703]]}, "structure_after_r2SCAN": {"cell_angstrom": [10.5, 10.5, 28.0], "elements": "Si O Si O O O O O O Si O O Si O O O Si O O O Si O O O Si O O O O O Si O Si Si Si Si Si Si O O O O O Si Si O O O Si O O Si O Si Si O O Si O Si O O O O Si O O O O O Si O O Hf O O O O O O O O Hf Hf O Hf O O Hf O O O O O O O O O Hf Hf Hf Hf Hf Hf Hf O Hf O O O O O Hf Hf Hf Hf O O O Hf O O O Hf O O O Hf O O O O O Hf Hf O O O O Hf O Hf O O O O Be Sr O Be Be Be O O O Be Sr O Be O", "tags": "0010100110000100011111110000010100001110001101101101011001100100011011102112212211121121212121122212121112211112112122112222112222121221121212211111111111111111", "positions_angstrom": [[4.132, 8.754, 6.031], [2.688, 8.373, 5.33], [8.162, 0.099, 12.754], [7.721, 10.191, 6.393], [8.104, 9.549, 11.525], [3.812, 10.216, 6.639], [1.936, 1.716, 6.15], [4.779, 1.647, 10.209], [5.727, 8.556, 11.212], [5.612, 3.394, 6.743], [0.353, 2.418, 8.24], [10.269, 0.332, 6.746], [8.254, 7.881, 8.567], [9.432, 3.094, 10.389], [8.756, 3.938, 8.002], [3.432, 5.638, 8.45], [9.342, 2.672, 8.833], [2.321, 2.625, 10.607], [0.988, 8.622, 11.301], [6.903, 3.048, 10.713], [4.309, 7.819, 11.426], [4.562, 4.168, 10.724], [8.609, 1.562, 12.232], [1.418, 6.286, 10.058], [0.407, 1.832, 6.701], [3.043, 1.366, 8.419], [9.001, 9.326, 8.55], [4.945, 4.82, 6.32], [0.233, 7.231, 5.651], [9.803, 6.526, 11.515], [9.237, 6.753, 6.09], [3.546, 7.756, 9.995], [8.638, 3.799, 6.375], [2.546, 6.866, 9.075], [3.883, 5.871, 6.895], [1.753, 7.31, 6.177], [0.79, 7.004, 11.376], [8.283, 2.961, 11.508], [3.407, 8.77, 12.431], [9.83, 2.774, 5.874], [2.514, 5.866, 5.999], [5.71, 3.415, 8.348], [0.121, 1.633, 14.69], [0.307, 10.549, 14.253], [7.04, 8.724, 6.173], [8.249, 4.08, 12.756], [0.854, 9.831, 15.599], [8.46, 1.379, 8.355], [5.492, 3.077, 9.932], [1.478, 10.471, 13.126], [4.424, 7.41, 6.919], [7.279, 8.169, 11.352], [5.634, 8.903, 5.369], [7.026, 4.103, 13.939], [1.874, 5.143, 13.425], [9.16, 6.843, 7.712], [8.917, 5.226, 5.662], [3.158, 1.419, 10.007], [7.801, 7.416, 10.024], [3.354, 1.25, 6.851], [6.888, 8.104, 7.695], [0.484, 4.322, 13.604], [7.098, 3.296, 6.078], [4.581, 2.198, 6.339], [8.854, 0.055, 7.505], [2.66, 0.054, 10.702], [4.585, 6.444, 12.203], [1.863, 7.658, 7.796], [7.527, 7.186, 12.649], [5.564, 4.27, 13.353], [2.118, 9.625, 11.884], [8.114, 7.74, 5.427], [9.603, 1.852, 22.325], [7.262, 1.856, 16.826], [8.718, 3.627, 16.719], [6.794, 1.85, 22.375], [9.604, 5.355, 22.323], [8.5, 8.791, 18.714], [1.864, 3.601, 20.564], [4.359, 8.851, 22.326], [5.773, 5.303, 18.588], [3.336, 10.29, 16.634], [2.054, 8.771, 16.928], [0.398, 10.599, 21.952], [0.476, 1.75, 18.027], [4.649, 3.53, 18.25], [4.354, 1.857, 22.321], [3.4, 3.794, 16.748], [8.231, 1.852, 20.852], [6.093, 7.004, 16.847], [4.395, 7.1, 20.366], [0.588, 5.345, 18.408], [9.61, 8.853, 22.326], [5.743, 8.948, 18.375], [2.536, 5.483, 14.853], [4.351, 5.355, 22.327], [6.793, 5.35, 22.376], [4.389, 3.608, 20.366], [7.218, 5.309, 17.117], [5.648, 7.101, 21.952], [7.233, 8.839, 17.017], [2.983, 5.352, 20.85], [10.037, 3.559, 18.237], [9.965, 7.087, 18.31], [4.642, 7.07, 18.312], [7.114, 3.602, 20.562], [0.401, 7.101, 21.948], [9.381, 10.05, 13.718], [9.332, 6.977, 14.236], [8.472, 1.902, 18.657], [0.526, 8.957, 18.266], [9.64, 3.6, 20.368], [9.789, 3.382, 14.819], [2.092, 5.337, 16.867], [8.231, 5.352, 20.852], [4.511, 10.611, 18.224], [9.643, 10.6, 20.368], [1.544, 5.352, 22.373], [7.267, 5.447, 14.899], [9.817, 10.654, 18.295], [1.544, 1.85, 22.379], [6.8, 8.853, 22.378], [7.117, 10.6, 20.56], [5.643, 3.602, 21.95], [3.336, 7.157, 16.695], [8.705, 7.138, 16.71], [7.119, 7.103, 20.565], [5.651, 10.6, 21.95], [1.867, 10.602, 20.564], [4.394, 10.598, 20.369], [0.63, 3.888, 16.308], [9.644, 7.103, 20.366], [1.617, 6.562, 12.701], [2.986, 8.853, 20.852], [2.98, 1.852, 20.853], [3.339, 1.82, 18.709], [3.236, 5.447, 18.69], [1.87, 7.103, 20.558], [8.544, 5.393, 18.694], [0.394, 3.6, 21.952], [2.99, 4.359, 12.549], [8.236, 8.852, 20.853], [1.551, 8.85, 22.375], [3.194, 8.799, 18.728], [0.697, 7.066, 16.457], [8.573, 10.592, 16.76], [9.051, 6.688, 12.749], [4.803, 6.547, 14.622], [6.969, 8.464, 14.96], [6.499, 9.953, 14.769], [4.616, 4.857, 12.197], [3.079, 3.746, 11.146], [6.141, 3.627, 16.776], [6.782, 0.204, 13.535], [5.81, 1.692, 18.222], [9.872, 7.122, 15.608], [2.165, 1.844, 16.213], [6.162, 10.562, 16.212], [7.759, 7.306, 14.248], [7.612, 2.773, 14.752]]}, "run_times": ["melt and quench of 2 cells with the learned potential PET-MAD, 64 runs (160 atoms): 2,404 to 5,234 s each on 4 vCPUs (AMD EPYC, Intel Xeon).", "r²SCAN relaxation, 128 runs (160 atoms): 104 to 851 s each on 16 vCPUs (AMD EPYC, Intel Xeon).", "HSE06 single point, 4 runs (160 atoms): 372 to 573 s each on 16 vCPUs (AMD EPYC, Intel Xeon)."]}